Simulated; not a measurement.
{"formula": "FeRh2B", "space_group": "Pnma", "property": "Bader charges", "method": {"name": "r²SCAN, with Bader's analysis of the density", "program": "our DFT code", "known_error": "In our tests on over 100 crystals, our DFT code's and VASP's mean charges of an element differed by 0.01 e in the median, and by about 0.3 e at most, in perchlorates, where our DFT code's match a calculation with all the electrons."}, "notes": ["A Bader charge is not an oxidation state: in a salt it's usually smaller, and in an alloy it also counts how the atoms share the space.", "Our own script averages the atoms' charges, and gives any maximum of the density on a bond between two like atoms of a non-metal or metalloid to those atoms.", "Electrons between the atoms, as in an electride, count as an atom's unless the density has a maximum there.", "The remaining notes are on the crystal's structure and ground state.", "r²SCAN puts the magnetic metals Cr, Fe and Co too low in energy beside many of their compounds, so one that has been made can seem unstable, most of all where that element is among its competing phases.", "r²SCAN can give a metal moments that are too large, or that the real one lacks, and can choose the wrong order."], "values": {"mean_charges_e": {"Fe": 0.73, "Rh": -0.31, "B": -0.1}, "mean_basin_volumes_Å3": {"Fe": 9.9, "Rh": 15.2, "B": 7.2}}, "structure": {"cell": {"a": 5.832, "b": 5.582, "c": 5.843}, "sites": [["Fe", "4c", 0.0061, 0.25, 0.0067], ["Rh", "8d", 0.1607, -0.001, 0.332], ["B", "4c", 0.1192, 0.25, 0.6187]], "relaxed_in": "r²SCAN", "starting_structure": "a calculated one from the Alexandria database"}, "ground_state": {"method": "r²SCAN", "program": "our DFT code", "energy_above_hull_meV_per_atom": 39, "magnetic_order": "ferromagnetic"}, "run_times": {"this_property": ["Our DFT code, r²SCAN single point with Bader charges (16 atoms, 432 k-points, spin-polarised): 58 s on 16 vCPUs (AMD EPYC)."]}}